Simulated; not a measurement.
{"formula": "Rb4AuHCl2", "space_group": "P2/m", "property": "Bader charges", "method": {"name": "r²SCAN+rVV10, with Bader's analysis of the density", "program": "our DFT code", "known_error": "In our tests on over 100 crystals, our DFT code's and VASP's mean charges of an element differed by 0.01 e in the median, and by about 0.3 e at most, in perchlorates, where our DFT code's match a calculation with all the electrons."}, "notes": ["A Bader charge is not an oxidation state: in a salt it's usually smaller, and in an alloy it also counts how the atoms share the space.", "Our own script averages the atoms' charges, and gives any maximum of the density on a bond between two like atoms of a non-metal or metalloid to those atoms.", "The values leave out spin–orbit coupling.", "The remaining notes are on the crystal's structure and ground state.", "In our tests on compounds of Rh, Ir, Pd, Pt or Au with oxygen or a halogen, the gap in r²SCAN+rVV10 was typically 30 to 50% narrower than HSE06's, which may itself be too wide."], "values": {"mean_charges_e": {"Rb": 0.82, "Au": -0.78, "H": -0.78, "Cl": -0.85}, "mean_basin_volumes_Å3": {"Rb": 30.2, "Au": 48.8, "H": 27.5, "Cl": 40.1}}, "structure": {"cell": {"a": 8.026, "b": 4.597, "c": 8.03, "beta": 109.19}, "sites": [["Rb", "2m", 0.2437, 0, 0.7354], ["Rb", "2n", 0.2534, 0.5, 0.265], ["Au", "1a", 0, 0, 0], ["H", "1f", 0, 0.5, 0.5], ["Cl", "1e", 0.5, 0.5, 0], ["Cl", "1g", 0.5, 0, 0.5]], "relaxed_in": "r²SCAN+rVV10", "starting_structure": "a calculated one from the Alexandria database"}, "ground_state": {"method": "r²SCAN+rVV10", "program": "our DFT code", "energy_above_hull_meV_per_atom": 57, "magnetic_order": "none"}, "run_times": {"this_property": ["Our DFT code, r²SCAN+rVV10 single point with Bader charges (8 atoms, 128 k-points): 28 s on 4 vCPUs (Intel Xeon)."]}}